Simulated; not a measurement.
{"title": "A matched pair for the selective deposition of Mo: MoOCl₄, with no inhibitor, on Mo(110) and on hydroxylated SiC", "precursor": "MoOCl₄ [tetrachlorooxomolybdenum]", "co-reactant": "H₂ [hydrogen]", "series": ["Selective deposition: each precursor, with no inhibitor, on two surfaces. The first is bare Mo(110), and the second is 4H-SiC(0001), with one OH on each top Si atom", "Selective deposition: MoOCl₄ [tetrachlorooxomolybdenum], with no inhibitor, on two surfaces. The first is bare Mo(110), and the second is each member in turn"], "method": "Plane-wave PAW DFT, on periodic slabs. Learned potentials quenched any glass and proposed the poses and paths, and r²SCAN+rVV10 refined the lowest, so it gives the structures, bond lengths and charges. The other functionals' energies are single points on those structures, with hybrids only where the slab has a gap. A lower pose or path may exist, and only a few sorts of first reaction were searched.", "known_errors": "Such calculations failed our test of whether they predict a measured selectivity. A kinetic rule, which we fixed beforehand, turned their energies into a call of growth on one surface, on the other, or with no selectivity. It was right for 22 of 50 published cases (44%), where always saying “no selectivity” is right for 25. Of the 25 selective cases it got 6 and had 3 backwards, and it called 9 of the other 25 selective. Where all the functionals agreed it was right for 19 of 38. On 24 further cases it got 11, as does that same guess. This tests the slabs, the energies and that rule together, and says nothing of any one energy's accuracy. The simpler comparisons of rates that are given here weren't tested themselves, and neither they nor the methods' agreement should be read as a forecast of whether or where a film grows. Each surface is one small, ideal patch, which is taken to stay as it is. A rate is that of the most reactive site that was found, however scarce, so a face with few such sites can seem as reactive as one with many. Steps, grain boundaries, dirt, later reactions, the precursor's decomposition in the gas and the growth of nuclei are left out, so a ratio of first steps' rates isn't a film's selectivity. This method's transition states missed our check against measurements: r²SCAN+rVV10 put 18 of 19, mostly of small molecules on silicon and metals, lower against the gas than experiments do, and was off by 0.38 eV on average (76% of their mean size, or 3.7 decades in a rate at 250 °C), and rev-vdW-DF2 by 0.30 eV (59%). A second check judged r²SCAN+rVV10's mean errors by pass marks that we fixed beforehand. Its measurements are mostly of small molecules, and its desorptions mostly of weakly bound ones, near 200 K. The 55 free-energy barriers to desorption from metals were 22% off, mostly too high, which passes, but is no better than guessing one value for all (rev-vdW-DF2 was 30% off, mostly too low, and misses). Without Au and Ag r²SCAN+rVV10's error is 32%, which would miss. The 31 on bare oxides and graphite were 18% off, which passes (rev-vdW-DF2 was 29% off, and misses). The 20 prefactors of desorption were 1.5 decades off, mostly too high, which only just passes, but is no better than guessing one value for all. The 16 free-energy barriers to a first reaction on metals were 26% off, mostly too low, which misses (rev-vdW-DF2 was 26% off, mostly too low, and misses). The 14 free-energy barriers to a layer's decomposition on metals were 51% off, mostly too high, which misses, and is no better than guessing one value for all (rev-vdW-DF2 was 50% off, and misses). The worst was four times too high, in a perfect layer that left its fragments no free site, and 3 more layers gave no value. The 10 chances that a precursor reacts at a collision were 4.2 decades off, too high in 8, which misses, and is no better than guessing one value for all (rev-vdW-DF2 was 4.0 decades off, too high in 8, and misses). About half of those references are our estimates from the dose that saturates a face, whereas the calculation is for its best site. The 12 chances that H₂ or CH₄ reacts at a collision with a metal were 1.6 decades off, too high in 12, which passes (rev-vdW-DF2 was 1.0 decades off, too high in 10, and passes). The 43 full layers' densities were 27% off, which misses. On metals the outcome was right for 42 of 43 molecules that react on heating, and 18 of 27 that leave whole, which misses. Another 5 of its slowest cases hadn't ended. No rate was checked for a precursor of Mo, Ru or Hf, on a native oxide, or for any precursor on a layer.", "definitions": "Energies are electronic ones, in eV, with no zero-point term. A binding energy, a top and a reaction energy count from the surface and the molecule apart, and are negative where they lie lower. A reaction's top is its highest saddle, or what stands in for one, and its products may lie higher still. Its barrier is that top above the whole molecule's bound state, as it's given. No barrier was searched between that state and the gas or a path's start, so the desorption barrier is taken as the binding's size. A reaction's values are those of the site where its path was followed, and its product may lie lower at another. A table of the fastest reaction's rates takes each method's own fastest at each temperature. A star marks what is bound to the surface, and ·H a molecule or ligand that has taken up a hydrogen.", "rates": {"about": "Rates are by transition-state theory, from each named method's energies on r²SCAN+rVV10's structures, with a value for each temperature. The spread is the range of the methods' logarithms. rev-vdW-DF2 and optB88-vdW are close kin, so their agreement shows little. Gases are ideal, with their translation, rigid rotation, symmetry number and spin. Calculated vibrations are r²SCAN+rVV10's harmonic ones, of the whole molecule and of the surface's light atoms that it engages. A small imaginary one counts as real, and any under 50 cm⁻¹ is raised to that. Estimated vibrations come from a rule of ours, which turns a gas's rigid motions into soft vibrations and is fitted to calculated ones, so their prefactors are only typical ones. On 919 calculated states, most of them outside that fit, it misses the free energy's thermal part by 12% on average (about 13-fold in a rate at 280 °C), and by far more with bulky ligands, so it's shifted to match a like calculated state where there is one. Every site is taken to cover 0.2 nm², to match the calculated one, to ignore its neighbours and to trap each molecule that strikes it while it's empty. Desorption follows from that by detailed balance. “At once” marks a constant over kT/h, about 10¹³ s⁻¹, where this theory fails and no spread is given. A reaction's rate is how fast an unreacted site is converted for good, if that were its only reaction. A product can fall back until its by-product leaves, or until a further step uses it up, which is assumed to take a second. Only the time that a site spends unreacted is counted, so a rate can exceed that step's. An H atom that splits off an arriving molecule on a metal is assumed not to return. The rate includes the wait for a molecule, so it can't exceed the collisions, and methods that all reach that limit may still differ on the barrier. Tunnelling, other conformers and a weakly bound molecule's free gliding are left out, so the spread isn't the whole error. These are single steps on an ideal face, and not rates of growth.", "celsius": [250, 400, 550], "pressures_Pa": {"precursor": 10, "co-reactant": 100}}, "surfaces": {"Mo(110)": {"is": "bare Mo(110)", "work_function_eV": {"r²SCAN+rVV10": 4.74}}, "hydroxylated SiC": {"is": "4H-SiC(0001), with one OH on each top Si atom", "note": "The full, ordered layer is an idealised ending. It ends on a hexagonally stacked bilayer, which is one of this polytype's two sorts of terrace.", "slab's_band_edges_from_the_vacuum_eV": {"r²SCAN+rVV10": {"highest_filled": -5.78, "lowest_empty": -3.0}, "HSE06-D3(BJ)": {"highest_filled": -6.28, "lowest_empty": -2.91}}}}, "precursor_on_the_clean_surfaces": {"Mo(110)": {"cell": "1.12 nm², 64 atoms before the gas, 3×3 k-points and 540 eV", "doubts": ["Some of these results are doubtful; see the notes after them."], "whole_molecule": "No adsorbed state in which it stays whole is given.", "fastest_reaction_by_r²SCAN+rVV10_at_400_C": {"equation": "MoOCl₄ → MoOCl₃* + Cl*", "doubts": ["Some of these results are doubtful; see the notes after them."], "sort": "scission of its Mo–Cl bond", "bader_charge_of_the_gas's_atoms_at_its_end_e": -2.13, "reaction_energy_eV": {"r²SCAN+rVV10": -7.1, "rev-vdW-DF2": -6.48, "optB88-vdW": -6.42, "spread": "0.68 eV (10%)"}, "vibrations": "calculated", "notes_on_the_results": {"doubts": ["No barrier was found on the path to its product, so its rate is an upper limit."]}}, "log10_rate_of_the_fastest_reaction_per_site_per_second": {"r²SCAN+rVV10": [4.2, 4.1, 4.1], "rev-vdW-DF2": [4.2, 4.1, 4.1], "optB88-vdW": [4.2, 4.1, 4.1], "spread": [0.0, 0.0, 0.0]}, "other_reactions": [{"equation": "MoOCl₄ → MoCl₄* + O*", "doubts": ["Some of these results are doubtful; see the notes after them."], "r²SCAN+rVV10": {"top_eV": -6.28, "reaction_energy_eV": -8.04}, "notes_on_the_results": {"doubts": ["Its saddle is DFT's version of a proposed path's top, and wasn't joined to the reactants and the product, so a higher one may lie on the way.", "Its reaction energy is that of a lower form of the product, to which no way was calculated."]}}], "notes_on_the_results": {"doubts": ["No bound state of the whole molecule was found.", "The search for poses also met a reacted state (MoOCl₄ → MoOCl* + Cl* + Cl* + Cl*) at about -8.4 eV in r²SCAN+rVV10, below the bound molecule and every product on the surface that is given. No path to it is given, so the molecule may be held more firmly than these values and rates suggest."]}}, "hydroxylated SiC": {"cell": "0.98 nm², 132 atoms before the gas, 1×1 k-points and 540 eV", "doubts": ["Some of these results are doubtful; see the notes after them."], "whole_molecule": {"held_by": "1 hydrogen bond between its Cl and the face's H", "shortest_distances_Å": {"its Cl to the face's H": 2.6}, "bader_charge_of_the_bound_molecule_e": -0.09, "binding_energy_eV": {"r²SCAN+rVV10": -0.58, "rev-vdW-DF2": -0.48, "optB88-vdW": -0.69, "HSE06-D3(BJ)": -0.64, "spread": "0.21 eV (36%)"}, "vibrations": "calculated", "desorption": {"log10_rate_constant_per_second": {"r²SCAN+rVV10": [12.2, "at once", "at once"], "rev-vdW-DF2": ["at once", "at once", "at once"], "optB88-vdW": [11.1, 12.3, 13.1], "HSE06-D3(BJ)": [11.6, 12.7, "at once"]}}}, "fastest_reaction_by_r²SCAN+rVV10_at_400_C": {"equation": "O–H* + MoOCl₄ → O–MoOCl₃* + HCl", "doubts": ["Some of these results are doubtful; see the notes after them."], "sort": "exchange of its Cl with the face's O–H", "lengths_at_its_top_Å": {"O–H, parting": 1.5, "H–Cl, forming": 1.37, "Mo–O, forming": 1.93}, "barrier_eV": {"r²SCAN+rVV10": 1.16, "rev-vdW-DF2": 1.19, "optB88-vdW": 1.18, "HSE06-D3(BJ)": 1.18, "spread": "0.03 eV (3%)"}, "top_eV": {"r²SCAN+rVV10": 0.58, "rev-vdW-DF2": 0.71, "optB88-vdW": 0.49, "HSE06-D3(BJ)": 0.54, "spread": "0.22 eV (38%)"}, "reaction_energy_with_the_by_product_in_the_gas_eV": {"r²SCAN+rVV10": 0.72, "rev-vdW-DF2": 0.79, "optB88-vdW": 0.62, "HSE06-D3(BJ)": 0.58, "spread": "0.21 eV (29%)"}, "the_same_with_the_product_settled_to_a_lower_form_which_the_rates_do_not_use_eV": {"r²SCAN+rVV10": 0.24, "rev-vdW-DF2": 0.37, "optB88-vdW": 0.18, "HSE06-D3(BJ)": 0.08, "spread": "0.29 eV (121%)"}, "desorption_barrier_of_the_by_product_eV": {"r²SCAN+rVV10": 0.3, "rev-vdW-DF2": 0.24, "optB88-vdW": 0.31, "HSE06-D3(BJ)": 0.27, "spread": "0.07 eV (23%)"}, "vibrations": "calculated", "log10_prefactor_per_second_at_400_C": 11.2, "notes_on_the_results": {"doubts": ["A stretch of its way has no located saddle, and a higher one may lie there."]}}, "log10_rate_of_the_fastest_reaction_per_site_per_second": {"r²SCAN+rVV10": [-6.8, -5.6, -4.8], "rev-vdW-DF2": [-8.0, -6.5, -5.6], "optB88-vdW": [-5.8, -4.9, -4.2], "HSE06-D3(BJ)": [-6.4, -5.3, -4.5], "spread": [2.2, 1.6, 1.4]}, "other_reactions": [{"equation": "O–H* + MoOCl₄ → O–MoCl₄(OH)*", "doubts": ["Some of these results are doubtful; see the notes after them."], "r²SCAN+rVV10": {"top_eV": 0.77, "reaction_energy_eV": 0.69}, "notes_on_the_results": {"doubts": ["At 400 °C its product mostly falls back.", "Another proposed path, which might be lower, came to nothing in DFT."]}}], "notes_on_the_results": {"doubts": ["In r²SCAN+rVV10 the bound molecule closes the slab's gap, so part of an electron has probably moved between them, and the binding may depend more than usual on the cell and the functional."]}}}, "co_reactant_on_the_clean_surface": {"Mo(110)": {"cell": "1.12 nm², 64 atoms before the gas, 3×3 k-points and 510 eV", "whole_molecule": {"held_by": "2 bonds between its H and the face's Mo", "shortest_distances_Å": {"its H to the face's Mo": 1.88}, "its_most_stretched_bond": "H–H, by 17%", "bader_charge_of_the_bound_molecule_e": -0.17, "binding_energy_eV": {"r²SCAN+rVV10": -0.5, "rev-vdW-DF2": -0.4, "optB88-vdW": -0.35, "spread": "0.15 eV (30%)"}, "vibrations": "calculated", "desorption": {"log10_prefactor_per_second_at_400_C": 14.4, "log10_rate_constant_per_second": {"r²SCAN+rVV10": [10.2, 11.2, 11.7], "rev-vdW-DF2": [11.1, 11.9, 12.3], "optB88-vdW": [11.6, 12.3, 12.6], "spread": [1.4, 1.1, 0.9]}}}, "fastest_reaction_by_r²SCAN+rVV10_at_400_C": {"equation": "H₂ → H* + H*", "doubts": ["Some of these results are doubtful; see the notes after them."], "sort": "scission of its H–H bond", "lengths_at_its_top_Å": {"H–H, parting": 1.06}, "bader_charge_of_the_gas's_atoms_at_its_end_e": -0.98, "barrier_eV": {"r²SCAN+rVV10": 0.05, "rev-vdW-DF2": 0.07, "optB88-vdW": 0.08, "spread": "0.03 eV"}, "top_eV": {"r²SCAN+rVV10": -0.45, "rev-vdW-DF2": -0.34, "optB88-vdW": -0.27, "spread": "0.18 eV (40%)"}, "reaction_energy_eV": {"r²SCAN+rVV10": -1.62, "rev-vdW-DF2": -1.41, "optB88-vdW": -1.33, "spread": "0.29 eV (18%)"}, "vibrations": "calculated", "log10_prefactor_per_second_at_400_C": 13.0, "notes_on_the_results": {"doubts": ["By r²SCAN+rVV10 at 400 °C its H could return within a second, so its rate holds only if that H is carried off."]}}, "log10_rate_of_the_fastest_reaction_per_site_per_second": {"r²SCAN+rVV10": [6.2, 6.2, 6.1], "rev-vdW-DF2": [6.2, 6.1, 6.0], "optB88-vdW": [6.2, 6.0, 5.9], "spread": [0.0, 0.2, 0.2]}}}, "comparison": {"about": "These are calculated steps on ideal slabs, and no forecast of whether or where a film grows, even where the methods agree. A rule that we built on such steps called 22 of 50 published cases of selective deposition rightly (44%), where always saying “no selectivity” gets 25. What follows comes from the same states as the rates above. The precursor's uptake is how often an empty site gains it for at least a second. Where the bound molecule stays that long, every collision is assumed to count, less any that a calculated saddle before that state turns back. Otherwise it's the collisions times the chance of its likeliest reaction that leaves its central atom there. It has a range where a product can fall back or carry that atom off, or where the whole molecule, if it ignored its neighbours, would fill most sites but leaves within a second, as the further step that uses that state up takes a second or no time. Where r²SCAN+rVV10 has a by-product leave within that second, its calculated exit is the further step, and gives no range.", "log10_of_the_precursor's_uptake_on_Mo(110)_over_that_on_hydroxylated SiC": {"r²SCAN+rVV10": [10.9, 9.7, 8.9], "rev-vdW-DF2": [12.1, 10.6, 9.6], "optB88-vdW": [10.0, 9.0, 8.3], "spread": [2.1, 1.6, 1.3]}, "at_400_C": "By r²SCAN+rVV10, on Mo(110) the precursor is taken up by reacting (MoOCl₄ → MoOCl₃* + Cl*), at about 10^4 s⁻¹. On Mo(110) DFT didn't search for a barrier on the way to that path's start, so the rate may be too high. On hydroxylated SiC the precursor is taken up by reacting (O–H* + MoOCl₄ → O–MoOCl₃* + HCl), at about 10^-6 s⁻¹. On hydroxylated SiC part of that reaction's way has no calculated top, so the rate may be too high. Its calculated uptake is at least tenfold faster on Mo(110) by all 3 methods."}, "run_times": {"about": "Measured hours of all the calculations that this pair draws on, most of which other records share. A card is a GPU.", "programs": ["dft", "dft", "PET-MAD-S 1.6.0", "simple-dftd3 1.7"], "r²SCAN+rVV10": {"core_hours": 448.77, "card_hours": 0.03}, "rev-vdW-DF2": {"core_hours": 18.27}, "optB88-vdW": {"core_hours": 23.68}, "HSE06-D3(BJ)": {"core_hours": 23.91}, "ωB97M-V": {"core_hours": 4.67}, "searches, and other runs": {"core_hours": 83.29, "card_hours": 0.07}}}